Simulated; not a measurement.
{"formula": "BiSnSbO6", "space_group": "P-31c", "property": "electric field gradients and quadrupole couplings", "method": {"name": "r²SCAN", "program": "dft", "known_error": "In our tests on 74 crystals, 83 quadrupole couplings of various elements lay typically 10% from the measured ones, and within 25% four times in five, though small ones can be far off."}, "notes": ["The gradients are for atoms at rest. Vzz is the tensor's principal value of largest size. A coupling is the size of eQVzz/h, for the isotope's tabulated quadrupole moment Q (Stone, IAEA, INDC(NDS)-0833, 2021, and for Bi arXiv:2503.19488). The gradients are calculated with harder PAW data than usual, which can change the gradients at elements other than Bi by about a tenth.", "Spin–orbit coupling is left out, which can move the gradients at and beside Bi, Sn and Sb. In our tests it moved some heavy elements' by next to nothing, and Bi's in Bi₂Se₃ by over half.", "The remaining notes are on the crystal's structure and ground state.", "With spin–orbit coupling a gap in r²SCAN is usually too narrow, so it needn't be nearer the real one than the gap without."], "structure": {"cell": {"a": 5.359, "c": 9.925}, "sites": [["Bi", "2b", 0, 0, 0], ["Sn", "2c", "1/3", "2/3", 0.25], ["Sb", "2d", "2/3", "1/3", 0.25], ["O", "12i", 0.0104, 0.3699, 0.6395]], "relaxed_in": "r²SCAN", "starting_structure": "a calculated one from the Alexandria database"}, "values": {"sites": {"Bi": {"Vzz_1e21_V_per_m2": -6.47, "asymmetry": 0.0, "Vzz_axis": "along c", "isotope": "209Bi", "quadrupole_coupling_size_MHz": 66.0, "highest_NQR_line_MHz": 11.0}, "Sn": {"Vzz_1e21_V_per_m2": 6.7, "asymmetry": 0.0}, "Sb": {"Vzz_1e21_V_per_m2": 4.81, "asymmetry": 0.0, "isotope": "121Sb", "quadrupole_coupling_size_MHz": 63.2, "highest_NQR_line_MHz": 19.0}, "O": {"Vzz_1e21_V_per_m2": -9.34, "asymmetry": 0.45, "isotope": "17O", "quadrupole_coupling_size_MHz": 5.78, "highest_NQR_line_MHz": 1.67}}}, "ground_state": {"method": "r²SCAN", "program": "dft", "energy_above_hull_meV_per_atom": 29, "magnetic_order": "none"}, "notes_on_the_results": {"notes": ["By Löwdin's projections, Bi's p orbital along the axis of Vzz holds 0.50 electrons, and the two across it 0.47 each on average. These counts move charge from anions to cations, so they compare only between sites with like neighbours, and to about 0.03 electron. In our tests an imbalance of under 0.2 electron followed the gradient poorly.", "The remaining notes are on the crystal's structure and ground state.", "Without spin–orbit coupling, a wide gap in r²SCAN of an oxide of Bi is typically within about 10% of the measured edge of absorption."]}, "run_times": {"this_property": ["r²SCAN single point with electric field gradients (18 atoms, 196 k-points, 800 eV cutoff): 26 s on 4 vCPUs (AMD EPYC).", "r²SCAN single point (18 atoms, 196 k-points): 13 s on 4 vCPUs (AMD EPYC).", "Together these used 2.6 vCPU-minutes."]}}